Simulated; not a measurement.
{"formula": "Eu3Pt7B2", "space_group": "R-3m", "property": "optical response and colour of a metal", "method": {"name": "r²SCAN", "program": "dft", "known_error": "In our tests on 21 metals, its reflectance near 633 nm missed the measured one by 4 percentage points in the median, but by 19 to 28 in copper, TiN and AuAl₂, and in an earlier test by 38 in VN."}, "notes": ["The spectrum is that of independent particles, without local fields or spin–orbit coupling. The free electrons' damping isn't calculated, but taken as 0.1 eV. The transitions between bands are smeared by 0.1 eV, and their lifetimes, which would smooth peaks and dips, are left out.", "A reflectance is a flat surface's at normal incidence, and the colour is that of its mirror reflection in daylight. They and ε are means over polarisations. The film is free-standing and has that mean ε, and the sunlight is AM1.5G. The sphere is far smaller than the wavelength, and a value for a range is a mean over photon energy.", "These are the figures of the magnetic order that is given, and can change much with that order. The plasma energy and colour can be far off if the moments are false. r²SCAN misplaces the f levels of Eu, so the transitions from or to them are unreliable.", "The lowest plasmon is taken as the first energy at which ε₁ rises through zero with an ε₂ under 2, or under 5 if that zero is sharp. The strongest peak of energy loss can lie far higher. Over 8 eV ε₁ often grazes zero, so the plasmon can be many eV wide, and another zero could have counted. Its energy hasn't been tested against measurement.", "The remaining notes are on the crystal's structure and ground state.", "r²SCAN puts Eu's filled 4f levels too high, which narrows the gap of a compound of divalent Eu or closes it, and its volume can be 5% too small.", "r²SCAN can choose the wrong magnetic order in a metal."], "values": {"unscreened_plasma_energy_of_free_electrons_eV": 2.69, "least_unscreened_plasma_energy_over_polarisations_eV": 2.12, "polarisation_of_plasmon_and_onset": "along c", "lowest_plasmon_eV": 22.19, "interband_onset_eV": null, "reflectance_percent": {"450 nm": 51, "550 nm": 54, "633 nm": 62, "650 nm": 63}, "permittivity_at_633_nm": {"ε1": -7.5, "ε2": 19}, "interband_ε2": {"0.5 eV": 66, "0.75 eV": 52, "1 eV": 44, "1.25 eV": 39, "1.5 eV": 32, "2 eV": 17, "3 eV": 11, "5 eV": 6.4}, "plasmonic_quality_−ε1/ε2_at_633_nm": 0.4, "colour_CIELAB": {"L*": 79, "a*": 4, "b*": 4, "C*": 6}, "sunlight_absorbed_by_an_opaque_piece_percent": 40, "daylight_through_a_10_nm_film_percent": 28, "width_of_hyperbolic_range_eV": 0.0, "absorption_of_a_small_sphere_in_water_um2_per_um3": {"400 to 700 nm": 18, "700 to 1350 nm": 4.1}, "mean_interband_ε2_from_800_to_2500_nm": 45}, "structure": {"cell": {"a": 5.549, "c": 22.975}, "sites": [["Eu", "3a", 0, 0, 0], ["Eu", "6c", 0, 0, 0.1439], ["Pt", "3b", 0, 0, 0.5], ["Pt", "18h", 0.1655, 0.8345, 0.3988], ["B", "6c", 0, 0, 0.3311]], "relaxed_in": "r²SCAN", "starting_structure": "a measured one from the Crystallography Open Database"}, "ground_state": {"method": "r²SCAN", "program": "dft", "energy_above_hull_meV_per_atom": 0, "magnetic_order": "ferromagnetic"}, "notes_on_the_results": {"notes": ["The DFT code found the electrons' ground state again for the spectrum, with its own PAW datasets, at the structure that an earlier build had relaxed. The spectrum's ε₁ includes, at each photon energy, the part from the empty bands above those that are summed, and from the atoms' cores where their datasets allow that.", "The free electrons' plasma energy is 2.69 eV (2.1 across c and 3.6 along c). The plasmon is given for light polarised along c, where the crystal conducts best. That polarisation's ε₁ first rises through zero at 4.98 eV, but with an ε₂ of 5.2 that is too damped to count as a plasmon. The lowest zero that is sharp, or has little loss, is the plasmon at 22.19 eV.", "For light polarised along c, the ε₂ of the transitions between bands is already over 1 at 0.3 eV, the lowest energy that is looked at, so no onset is given. A clear window, in which it stays under 1 just above the plasmon, is looked for only where the plasmon lies under 5 eV.", "At 633 nm, by axis, ε is −3.7 + 19i across c and −15 + 18i along c. Depending on the polarisation, it reflects 57% across c and 71% along c, a contrast of 15 points by the unrounded values.", "The absorption of a small sphere of it in water has no strong, clear peak between 0.5 and 5 eV, but rises to 59 μm² per μm³ by 5 eV. The sphere's plasmon needs ε₁ near −3.5 and a small ε₂.", "From 0.3 eV, the lowest energy that is looked at, to 1.58 eV, ε₁ is negative for one polarisation and positive for another, and that is the widest of several such stretches. But to count as hyperbolic it has to be larger in size than ε₂ in both, and no such range is 0.05 eV wide. Within that stretch it comes nearest at 0.48 eV, where ε is 22 + 64i across c and −39 + 93i along c."]}, "run_times": {"this_property": ["r²SCAN single point with independent-particle optics (12 atoms, 784 k-points, 132 empty bands, k·p interpolation between the k-points, spin-polarised): 2.7 min on 16 vCPUs (Intel Xeon)."]}}